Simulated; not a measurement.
{"formula": "SrIrAl6", "space_group": "P4/mmm", "property": "optical response and colour of a metal", "method": {"name": "r²SCAN", "program": "dft", "known_error": "In our tests on 21 metals, its reflectance near 633 nm missed the measured one by 4 percentage points in the median, but by 19 to 28 in copper, TiN and AuAl₂, and in an earlier test by 38 in VN."}, "notes": ["The spectrum is that of independent particles, without local fields or spin–orbit coupling. The free electrons' damping isn't calculated, but taken as 0.1 eV. The transitions between bands are smeared by 0.1 eV, and their lifetimes, which would smooth peaks and dips, are left out.", "A reflectance is a flat surface's at normal incidence, and the colour is that of its mirror reflection in daylight. They and ε are means over polarisations. The film is free-standing and has that mean ε, and the sunlight is AM1.5G. The sphere is far smaller than the wavelength, and a value for a range is a mean over photon energy. The dip is the lowest clear local minimum from 390 to 750 nm, and its place is only rough.", "The lowest plasmon is taken as the first energy at which ε₁ rises through zero with an ε₂ under 2, or under 5 if that zero is sharp. The strongest peak of energy loss can lie far higher. Over 8 eV ε₁ often grazes zero, so the plasmon can be many eV wide, and another zero could have counted. Its energy hasn't been tested against measurement."], "structure": {"cell": {"a": 4.295, "c": 8.602}, "sites": [["Sr", "1a", 0, 0, 0], ["Ir", "1b", 0, 0, 0.5], ["Al", "2h", 0.5, 0.5, 0.1498], ["Al", "4i", 0, 0.5, 0.3416]], "relaxed_in": "r²SCAN", "starting_structure": "a calculated one from the Alexandria database"}, "values": {"unscreened_plasma_energy_of_free_electrons_eV": 5.1, "least_unscreened_plasma_energy_over_polarisations_eV": 3.97, "polarisation_of_plasmon_and_onset": "across c", "lowest_plasmon_eV": 14.89, "interband_onset_eV": null, "reflectance_percent": {"450 nm": 49, "550 nm": 47, "633 nm": 52, "650 nm": 55}, "permittivity_at_633_nm": {"ε1": -2.9, "ε2": 12}, "dip_in_reflectance": {"wavelength_nm": 580, "reflectance_percent": 45}, "interband_ε2": {"0.5 eV": 76, "0.75 eV": 58, "1 eV": 30, "1.25 eV": 18, "1.5 eV": 16, "2 eV": 11, "3 eV": 13, "5 eV": 5.8}, "plasmonic_quality_−ε1/ε2_at_633_nm": 0.25, "colour_CIELAB": {"L*": 74, "a*": 2, "b*": -2, "C*": 3}, "sunlight_absorbed_by_an_opaque_piece_percent": 38, "daylight_through_a_10_nm_film_percent": 33, "width_of_hyperbolic_range_eV": 0.0, "absorption_of_a_small_sphere_in_water_um2_per_um3": {"400 to 700 nm": 19, "700 to 1350 nm": 6.0}, "mean_interband_ε2_from_800_to_2500_nm": 37}, "ground_state": {"method": "r²SCAN", "program": "dft", "energy_above_hull_meV_per_atom": 42, "magnetic_order": "none"}, "notes_on_the_results": {"notes": ["The free electrons' plasma energy is 5.10 eV (5.6 across c and 4.0 along c). The plasmon is given for light polarised across c, where the crystal conducts best. With the transitions between bands, the lowest plasmon lies at 14.89 eV, where that polarisation's ε₁ rises through zero and ε₂, with the free electrons' part, is 0.33.", "Up to 8 eV, the mean ε₂ of the transitions between bands has a local peak of 14 at 2.6 eV. For light polarised across c, the ε₂ of the transitions between bands is already over 1 at 0.3 eV, the lowest energy that is looked at, so no onset is given. A clear window, in which it stays under 1 just above the plasmon, is looked for only where the plasmon lies under 5 eV.", "Between 0.5 and 5 eV, a small sphere of it in water absorbs with its most prominent peak at 1.98 eV, where its cross-section for each volume is 22 μm² per μm³ and ε is −3.2 + 6.0i for the polarisation that absorbs most. By 5 eV that cross-section has risen further, to 90. The sphere's plasmon needs ε₁ near −3.5 and a small ε₂.", "From 2.08 eV to 3.36 eV, ε₁ is negative for one polarisation and positive for another. But to count as hyperbolic it has to be larger in size than ε₂ in both, and no such range is 0.05 eV wide. Within that stretch it comes nearest at 2.96 eV, where ε is −2.8 + 13i across c and 2.4 + 14i along c."]}, "run_times": {"this_property": ["r²SCAN single point with independent-particle optics (8 atoms, 384 k-points, 192-point k-mesh for the optics, 81 bands, k·p interpolation between the k-points): 40 s on 4 vCPUs (AMD EPYC)."]}}